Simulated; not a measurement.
{"material": "amorphous Si₃N₄", "defect": "Co in place of Si", "method": "These results are calculated by density functional theory, in the hybrid HSE06 unless a key names another functional. The film is modelled by 6 periodic cells, with no surface, which were chosen from 32 for a low energy, a wide gap and few dangling bonds. First learned NEP potentials quenched them from the melt at about 20 K/ps and a chosen density, with springs against gas molecules, and the learned PET-MAD-S 1.6 annealed those. r²SCAN then aged each by keeping whichever of over 100 local disturbances lowered it, and r²SCAN+rVV10 relaxed it to zero stress. Plain r²SCAN then relaxed its atoms once more. Each site is a random Si atom of a cell. The film only relaxes about the defect, and isn't melted or annealed with it, so an impurity that was there during growth may be bonded otherwise. Our plane-wave PAW DFT code relaxed each charge at fixed volume and spin, first in r²SCAN (500 eV) from distorted starts and from the neighbouring charges' structures, and then in HSE06 (450 eV) from the best of those, and at some sites also from the bond that two holes make in the cell with nothing added, at Γ. Spin–orbit coupling and zero-point motion are left out. Charged cells have Kumagai and Oba's correction, and vertical levels that of Gake et al., both in our own code, with the film's dielectric constants from perturbation theory in r²SCAN, at Γ in one to three of its cells. A carrier that is trapped away from the defect gets a point charge of its own, even in a neutral cell. Where such a neutral has one pair and no spin, the defect's point charge is shifted by the dipole of the ions' moves. With a distant carrier the correction is rough, and can be off by more than the error stated below.", "known_error": "In our tests, mostly on vacancies, H and main-group guests in oxides and nitrides, a site's thermodynamic level in HSE06 moved by 0.05 eV in VASP at the same structures (root mean square), by 0.2 in a cell four times as large, and by 0.2 with 60% more starts, which moved a mean of six sites by 0.1. Most hardly moved, and a few by 1 eV or more. Those starts moved HSE06's vertical levels by 0.4 eV, and formation energies in both HSE06 and r²SCAN by 0.2, apart from two sites in Si₃N₄. Where we compared them, HSE06's gaps of such cells lay from about 1.5 eV under measured ones (SiO₂ and AlN) to about 1 over (Nb₂O₅), so whether a level near an edge is in a real film's gap isn't settled.", "check_against_measurements": "We found no measured level of an identified defect in an amorphous nitride. In HSE06, eleven vertical levels in amorphous oxides were 0.9 eV from measured absorption, photoemission and detrapping energies (root mean square), which misses our bar of 0.6, though an absorption also has the attraction that these leave out. The error in a change was 1.2 eV, against 2.1 for predicting none. HSE06's thermodynamic levels in two silicate glasses failed against redox potentials in melts: under 80% of pairs were in order, and changes were worse than predicting none. A melt compensates each charge and these cells don't, and the errors follow the defect's charge, by about 1 eV for each unit.", "definitions": "A level is the Fermi level at which two relaxed charges are equal in energy, whatever barrier lies between them. A vertical level keeps the atoms of its first charge, and has no attraction between electron and hole. Each method's edges are its own highest filled and lowest empty levels of the same cell with nothing added. They can be tail states, and they and the film's own traps can lie on the miscoordinated atoms that a fast quench leaves. U is the level at which a charge gains an electron less that at which it loses one. It is given only at sites where every carrier is on or beside the defect, and the spin on the Co changes in both steps with no bond between anions made or broken, so its mean needn't be the difference of the mean levels. A carrier counts as spread if under about half of it lies in a sphere of 15 atoms' volume. So small a cell can't hold a shallow, hydrogen-like state. A state with no unpaired electron is spin-restricted. Each method has its own state of each charge, which is the lowest that it found before any correction, except that one with a spread carrier has to be 0.7 eV lower to count, and one with a carrier trapped elsewhere 0.5 eV. Charges that weren't tried can be lower, as the film itself can trap further carriers. A bond is any contact within 0.45 Å of the covalent radii's sum that no third atom bridges at over 80°. But two cations, or two anions, that have two N or O neighbours in common count as bonded only if they share a filled orbital near the gap. Formation energies have the Fermi level at the method's own valence edge, and exchange atoms with fcc Co and Si. They leave out what the glass itself gained, where undoing the defect shows a gain. If the Co held all the change, its formal valence would be the charge plus 4. An atom's spin or share is that in its Voronoi cell. Where a state lists contacts between the film's cations, two that have an N or O neighbour in common appear only if they share a filled orbital near the gap. A real bond can be missing from that list.", "charges_tried": ["+1", "0", "−1", "−2", "−3"], "site": "5 of 6", "place_angstrom": [3.43, 2.38, 8.95], "bonds_of_the_Si_that_was_there_in_r2scan": "N at 1.72, N at 1.73, N at 1.76, N at 1.83 Å", "the_host_cells_atoms_by_number_of_bonds_in_r2scan": {"N": {"3": 62, "4": 2}, "Si": {"4": 46, "5": 2}}, "structure_before_relaxing_made_from_the_r2scan_host": {"lattice_angstrom": [[10.525, -0.231, 0.111], [-0.231, 10.888, -0.115], [0.111, -0.115, 10.634]], "positions_angstrom": {"N1": [6.14, 2.13, 5.63], "N2": [4.15, 8.65, 9.41], "N3": [0.0, 9.87, 6.11], "N4": [9.1, 1.1, 1.69], "N5": [2.66, 4.14, 2.03], "N6": [0.7, 3.73, 5.88], "N7": [0.6, 5.98, 2.21], "N8": [2.1, 9.37, 7.78], "N9": [10.3, 8.04, 4.06], "N10": [5.44, 8.87, 4.57], "N11": [0.12, 5.37, 7.87], "N12": [2.52, 6.54, 8.42], "N13": [10.25, 6.74, 10.46], "N14": [2.95, 8.1, 3.12], "N15": [2.86, 10.4, 5.28], "N16": [4.92, 2.4, 8.09], "N17": [0.61, 7.28, 6.35], "N18": [9.26, -0.08, 9.71], "N19": [9.66, 2.34, 9.97], "N20": [4.09, 3.38, 10.2], "N21": [3.01, 10.22, 1.38], "N22": [3.93, 6.18, 0.25], "N23": [1.98, 7.76, 0.43], "N24": [7.97, 9.68, 3.12], "N25": [8.22, 8.2, 5.68], "N26": [0.35, 0.19, 3.72], "N27": [6.12, 10.61, 1.55], "N28": [1.26, 1.12, 6.49], "N29": [5.15, 4.62, 6.05], "N30": [10.47, 2.83, 3.38], "N31": [7.03, 5.16, 3.85], "N32": [1.1, 1.26, 0.99], "N33": [8.49, 5.02, 9.68], "N34": [3.44, 2.35, 5.84], "N35": [2.41, 1.85, 3.49], "N36": [1.78, 5.57, 4.56], "N37": [8.13, 8.81, 0.47], "N38": [6.83, 9.54, 8.66], "N39": [6.42, 5.4, 0.99], "N40": [5.69, 7.95, 1.97], "N41": [5.95, 7.3, 7.39], "N42": [8.55, 3.98, 1.61], "N43": [3.24, 7.78, 5.89], "N44": [8.38, 3.35, 5.62], "N45": [6.32, 7.19, 10.03], "N46": [8.67, 6.76, 2.26], "N47": [4.72, 10.14, 7.23], "N48": [7.15, 2.58, 10.06], "N49": [4.84, 0.74, 3.73], "N50": [4.03, 1.66, 1.36], "N51": [7.44, 1.88, 3.26], "N52": [3.21, 0.65, 9.47], "N53": [7.64, 5.71, 6.67], "N54": [7.04, 10.66, 5.75], "N55": [5.97, 4.81, 8.76], "N56": [2.23, 3.36, 8.13], "N57": [9.67, 5.49, 4.77], "N58": [7.55, 1.21, 7.78], "N59": [4.93, 3.42, 3.47], "N60": [4.44, 6.27, 3.86], "N61": [1.66, 4.91, 10.36], "N62": [8.75, 7.65, 8.43], "N63": [0.15, 9.09, 1.59], "N64": [9.34, 1.27, 5.51], "Si65": [6.0, 5.54, 7.22], "Si66": [1.6, 10.38, 6.49], "Si67": [8.34, 9.19, 9.41], "Si68": [9.95, 9.41, 3.14], "Si69": [3.11, 4.68, 0.42], "Si70": [2.07, 8.8, 1.75], "Si71": [3.39, 1.04, 4.69], "Si72": [2.76, 0.76, 0.57], "Si73": [5.68, 3.25, 9.38], "Si74": [6.94, 5.61, 9.91], "Si75": [6.44, 10.62, 7.35], "Si76": [1.4, 4.75, 3.05], "Si77": [4.68, 0.23, 2.08], "Si78": [8.56, 3.54, 10.53], "Si79": [7.62, 5.35, 2.2], "Si80": [7.73, 0.42, 2.46], "Si81": [8.31, 1.43, 9.26], "Si82": [0.03, 0.45, 5.46], "Si83": [3.52, 10.02, 8.53], "Si84": [10.05, 1.04, 0.24], "Si85": [0.92, 6.4, 0.55], "Si86": [4.72, 7.88, 3.34], "Si87": [5.4, 6.75, 0.8], "Si88": [5.9, 2.08, 3.99], "Si89": [7.67, 7.37, 7.05], "Si90": [4.92, 2.91, 6.47], "Si91": [7.75, 1.63, 6.09], "Si92": [7.14, 9.31, 4.81], "Si93": [3.21, 7.25, 9.87], "Si94": [9.61, 6.15, 8.97], "Si95": [9.91, 2.84, 5.18], "Si96": [3.59, 2.8, 2.58], "Si97": [9.41, 7.81, 1.01], "Si98": [4.15, 9.3, 5.74], "Si99": [8.1, 4.95, 5.23], "Si100": [0.47, 5.53, 5.91], "Si101": [5.34, 4.91, 4.3], "Si102": [8.87, 2.61, 2.54], "Si103": [2.08, 7.7, 7.17], "Si104": [0.91, 1.52, 2.78], "Si105": [9.96, 6.51, 3.39], "Si106": [2.89, 6.87, 4.43], "Si107": [6.92, 9.07, 1.65], "Si108": [1.61, 4.97, 8.63], "Si109": [10.02, 8.13, 5.72], "Si110": [5.72, 8.21, 8.82], "Si111": [1.89, 2.71, 6.55], "Co112": [3.43, 2.38, 8.95]}}, "gap_in_hse06_ev": 4.1, "gap_in_r2scan_ev": 3.12, "levels": [{"charges": "+1/0", "above_valence_edge_in_hse06_ev": 0.7, "below_conduction_edge_in_hse06_ev": 3.4, "above_valence_edge_in_r2scan_ev": -0.16, "notes_on_hse06": ["Here a carrier lies mainly on the film's atoms beyond the defect's first neighbours at charge +1, in a trap that the film has anyway or that the defect made."]}, {"charges": "0/−1", "above_valence_edge_in_hse06_ev": 0.78, "below_conduction_edge_in_hse06_ev": 3.32, "above_valence_edge_in_r2scan_ev": 0.48, "notes_on_hse06": ["Here the spin changes on the atoms beside the Co, and hardly on the Co itself."]}, {"charges": "−1/−2", "above_valence_edge_in_hse06_ev": 2.03, "below_conduction_edge_in_hse06_ev": 2.08, "above_valence_edge_in_r2scan_ev": 1.76}, {"charges": "−2/−3", "above_valence_edge_in_hse06_ev": 3.49, "below_conduction_edge_in_hse06_ev": 0.62, "above_valence_edge_in_r2scan_ev": 2.8, "notes_on_hse06": ["Here a carrier lies mainly on the film's atoms beyond the defect's first neighbours at charge −3, in a trap that the film has anyway or that the defect made."]}], "vertical_levels": [{"from_charge": "0", "to_charge": "−1", "above_valence_edge_in_hse06_ev": 1.46, "below_conduction_edge_in_hse06_ev": 2.65}, {"from_charge": "−1", "to_charge": "−2", "above_valence_edge_in_hse06_ev": 2.69, "below_conduction_edge_in_hse06_ev": 1.42}, {"from_charge": "−2", "to_charge": "−1", "above_valence_edge_in_hse06_ev": 1.37, "below_conduction_edge_in_hse06_ev": 2.74}], "states_in_hse06": [{"charge": "+1", "unpaired_electrons": 4, "carriers": "some trapped elsewhere in the film", "lowest_of_the_charges_tried_at_fermi_levels": "below 0.70 eV", "formation_energy_in_r2scan_ev": 4.6, "correction_included_in_hse06_ev": 0.35, "bonds_of_the_added_Co": "N at 1.90, N at 1.90, N at 1.91, N at 1.94 Å", "new_bonds_between_anions": ["N54–N64 at 1.46 Å"], "atoms_with_most_spin": [{"atom": "Co112", "spin": 2.97}, {"atom": "N20", "spin": 0.29, "from_the_added_atom_angstrom": 1.9, "bonds": "Si at 1.66, Si at 1.73, Co at 1.90 Å"}, {"atom": "N16", "spin": 0.25, "from_the_added_atom_angstrom": 1.9, "bonds": "Si at 1.66, Si at 1.68, Co at 1.90 Å"}, {"atom": "N56", "spin": 0.16, "from_the_added_atom_angstrom": 1.9, "bonds": "Si at 1.70, Si at 1.70, Co at 1.91 Å"}], "trapped_pairs": [{"what": "two holes, in a new bond", "mainly_on": [{"atom": "N54", "from_the_added_atom_angstrom": 5.9, "bonds": "N at 1.46, Si at 1.69, Si at 1.76 Å"}, {"atom": "N64", "from_the_added_atom_angstrom": 6.5, "bonds": "N at 1.46, Si at 1.71, Si at 1.73 Å"}]}], "other_minima": [{"uncorrected_energy_over_this_in_hse06_ev": 0.31, "unpaired_electrons": 4}, {"uncorrected_energy_over_this_in_hse06_ev": 0.37, "unpaired_electrons": 4}, {"uncorrected_energy_over_this_in_hse06_ev": 0.54, "unpaired_electrons": 4}, {"uncorrected_energy_over_this_in_hse06_ev": 0.55, "unpaired_electrons": 2}, {"uncorrected_energy_over_this_in_hse06_ev": 0.95, "unpaired_electrons": 2, "carriers": "on or beside the defect"}, {"uncorrected_energy_over_this_in_hse06_ev": 1.51, "unpaired_electrons": 0, "carriers": "on or beside the defect"}], "unpaired_electrons_tried_in_either_method": [0, 2, 4], "starts": {"HSE06": 10, "r²SCAN": 21}, "largest_force_ev_per_angstrom": 0.033, "relaxed_positions_of_atoms_that_moved_over_0.15_angstrom": {"N5": [2.81, 4.27, 2.02], "N6": [0.82, 3.88, 5.75], "N7": [0.72, 6.08, 2.19], "N25": [8.22, 8.04, 5.61], "N26": [0.18, 0.22, 3.77], "N28": [1.01, 1.24, 6.38], "N30": [10.26, 2.63, 3.36], "N36": [1.87, 5.78, 4.61], "N43": [3.29, 7.9, 5.98], "N44": [8.59, 3.28, 5.6], "N52": [3.2, 0.47, 9.58], "N54": [7.28, 10.48, 5.81], "N56": [2.19, 3.54, 8.0], "N57": [9.74, 5.31, 4.71], "N64": [8.54, 0.56, 5.56], "Si66": [1.47, 10.49, 6.45], "Si76": [1.89, 5.24, 3.01], "Si82": [-0.29, 0.47, 5.47], "Si91": [7.74, 1.93, 6.2], "Si92": [7.16, 9.16, 4.75], "Si95": [10.09, 3.46, 4.82], "Si100": [0.54, 5.62, 6.02], "Si102": [8.76, 2.51, 2.49], "Si106": [2.99, 7.02, 4.56]}}, {"charge": "0", "unpaired_electrons": 5, "carriers": "on or beside the defect", "lowest_of_the_charges_tried_at_fermi_levels": "above 0.70 eV and below 0.78 eV", "formation_energy_in_r2scan_ev": 4.44, "bonds_of_the_added_Co": "N at 1.85, N at 1.89, N at 1.97, N at 2.00 Å", "atoms_with_most_spin": [{"atom": "Co112", "spin": 3.01}, {"atom": "N20", "spin": 0.73, "from_the_added_atom_angstrom": 2.0, "bonds": "Si at 1.74, Si at 1.80, Co at 2.00 Å"}, {"atom": "N16", "spin": 0.38, "from_the_added_atom_angstrom": 1.8, "bonds": "Si at 1.69, Si at 1.71, Co at 1.85 Å"}, {"atom": "N50", "spin": 0.23, "from_the_added_atom_angstrom": 3.2, "bonds": "Si at 1.75, Si at 1.78, Si at 1.78 Å"}], "other_minima": [{"uncorrected_energy_over_this_in_hse06_ev": 0.01, "unpaired_electrons": 3}, {"uncorrected_energy_over_this_in_hse06_ev": 0.04, "unpaired_electrons": 1}, {"uncorrected_energy_over_this_in_hse06_ev": 0.56, "unpaired_electrons": 3, "carriers": "some trapped elsewhere in the film"}, {"uncorrected_energy_over_this_in_hse06_ev": 1.21, "unpaired_electrons": 5, "carriers": "some trapped elsewhere in the film"}, {"uncorrected_energy_over_this_in_hse06_ev": 1.47, "unpaired_electrons": 1, "carriers": "some trapped elsewhere in the film"}], "unpaired_electrons_tried_in_either_method": [1, 3, 5], "starts": {"HSE06": 6, "r²SCAN": 19}, "largest_force_ev_per_angstrom": 0.04, "relaxed_positions_of_atoms_that_moved_over_0.15_angstrom": {"N20": [4.21, 3.33, 10.35], "N52": [3.2, 0.42, 9.55], "N56": [2.23, 3.53, 8.03], "Co112": [3.35, 2.27, 8.88]}}, {"charge": "−1", "unpaired_electrons": 4, "carriers": "on or beside the defect", "lowest_of_the_charges_tried_at_fermi_levels": "above 0.78 eV and below 2.03 eV", "formation_energy_in_r2scan_ev": 4.92, "correction_included_in_hse06_ev": 0.17, "bonds_of_the_added_Co": "N at 1.90, N at 1.91, N at 1.91, N at 1.96 Å", "atoms_with_most_spin": [{"atom": "Co112", "spin": 2.95}, {"atom": "N20", "spin": 0.3, "from_the_added_atom_angstrom": 1.9, "bonds": "Si at 1.68, Si at 1.74, Co at 1.91 Å"}, {"atom": "N16", "spin": 0.26, "from_the_added_atom_angstrom": 1.9, "bonds": "Si at 1.67, Si at 1.68, Co at 1.90 Å"}, {"atom": "N56", "spin": 0.16, "from_the_added_atom_angstrom": 1.9, "bonds": "Si at 1.70, Si at 1.71, Co at 1.91 Å"}], "other_minima": [{"uncorrected_energy_over_this_in_hse06_ev": 0.28, "unpaired_electrons": 2}], "unpaired_electrons_tried_in_either_method": [0, 2, 4], "starts": {"HSE06": 2, "r²SCAN": 14}, "largest_force_ev_per_angstrom": 0.009, "relaxed_positions_of_atoms_that_moved_over_0.15_angstrom": {"N52": [3.21, 0.43, 9.56], "N56": [2.23, 3.55, 8.01]}}, {"charge": "−2", "unpaired_electrons": 3, "carriers": "on or beside the defect", "lowest_of_the_charges_tried_at_fermi_levels": "above 2.03 eV and below 3.49 eV", "formation_energy_in_r2scan_ev": 6.68, "correction_included_in_hse06_ev": 0.77, "bonds_of_the_added_Co": "N at 1.97, N at 1.99, N at 2.00, N at 2.02 Å", "atoms_with_most_spin": [{"atom": "Co112", "spin": 2.62}], "unpaired_electrons_tried_in_either_method": [1, 3], "starts": {"HSE06": 1, "r²SCAN": 14}, "largest_force_ev_per_angstrom": 0.011, "relaxed_positions_of_atoms_that_moved_over_0.15_angstrom": {"N20": [4.23, 3.43, 10.34], "N52": [3.18, 0.35, 9.58], "N56": [2.23, 3.58, 7.99], "Co112": [3.28, 2.26, 8.99]}}, {"charge": "−3", "unpaired_electrons": 2, "carriers": "some trapped elsewhere in the film", "lowest_of_the_charges_tried_at_fermi_levels": "above 3.49 eV", "formation_energy_in_r2scan_ev": 9.48, "correction_included_in_hse06_ev": 1.57, "bonds_of_the_added_Co": "N at 1.97, N at 1.98, N at 2.00, N at 2.01 Å", "atoms_with_most_spin": [{"atom": "Co112", "spin": 2.61}, {"atom": "Si76", "spin": -0.57, "from_the_added_atom_angstrom": 5.6, "bonds": "N at 1.75, N at 1.75, N at 1.78 Å"}], "other_minima": [{"uncorrected_energy_over_this_in_hse06_ev": 0.0, "unpaired_electrons": 4}, {"uncorrected_energy_over_this_in_hse06_ev": 1.19, "unpaired_electrons": 2, "carriers": "on or beside the defect"}], "unpaired_electrons_tried_in_either_method": [0, 2, 4], "starts": {"HSE06": 4, "r²SCAN": 18}, "largest_force_ev_per_angstrom": 0.012, "relaxed_positions_of_atoms_that_moved_over_0.15_angstrom": {"N4": [8.95, 1.03, 1.59], "N5": [2.79, 4.27, 2.02], "N20": [4.23, 3.45, 10.3], "N30": [10.21, 2.55, 3.39], "N36": [1.84, 5.71, 4.65], "N52": [3.16, 0.38, 9.6], "N56": [2.22, 3.61, 7.97], "Si76": [1.56, 4.84, 3.12], "Co112": [3.26, 2.28, 8.98]}}]}